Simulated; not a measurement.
{"fragment": "HF", "formula": "HF", "covered_by": "F*, 12 in the cell, or 10.7 a nm²", "face": "Mo(110)", "about": "Part of a network of reactions for the thermal atomic layer deposition of Mo on itself. The slab was cut from the crystal at rev-vdW-DF2's lattice (a = 3.149 Å), and is 6.7 Å thick, with its lowest 50% of atoms held. In rev-vdW-DF2's tests of this slab with Cl, CO and an adatom, a finer k-mesh than the energies' moved an energy of adsorption by up to 0.03 eV (1.5%), a wider cell (where the site was the same) by 0.02 eV (0.8%), and more held layers by 0.02 eV (0.9%), where the percentages are of those energies' mean size. ", "method": "Plane-wave PAW DFT in our DFT code. rev-vdW-DF2 made the structures and vibrations, from starts that learned potentials proposed, and r²SCAN+rVV10, optB88-vdW and RPBE are single points on those structures. optB88-vdW is close kin to rev-vdW-DF2, so their agreement shows little. RPBE has no dispersion, so it binds large fragments too weakly, to the slab and to each other. A star marks what is adsorbed. Energies are electronic, with no zero-point energy unless they say so. PET-MAD ran with D3 dispersion. The slab is Mo64, with its lowest 32 atoms held, in a cell of 1.12 nm² by 22.5 Å, with a dipole correction. Its k-mesh is 2×2 shifted for structures and 3×3 for energies, which are extrapolated from a Gaussian smearing of 0.2 eV. Each energy had a search for lower electronic states. rev-vdW-DF2's also tested for a magnet, and the other methods have spin only where it found one. In a bond or a structure the slab's atoms are marked (s) and the layer's (l), and z is from the slab's highest atom under the layer alone. Atoms count as bonded within 1.22 times the sum of their covalent radii plus 0.1 Å, and hollows of different stacking aren't told apart. Wavenumbers are with the slab held still, so by the reduced mass the stretch of a bond to one of its atoms is too low, by up to about half where that atom is much the lighter. The layer is held still too, so the stretch of a heavy atom's bond to one of its light atoms can be several times too low. The layer's copies are spectators, and whatever the equation names is added to them. Every structure has that same count, which stay whole on the slab but are arranged anew, and its energy is taken against the layer alone, as its own search arranged it, which needn't be the lowest way. What is added can squeeze the spectators into the rest of a small cell, which can cost more than on a wide face at this coverage. Only a metal atom that is added, bare or in a complex, may bond to spectators, and not if one of its ligands is their like. Any other bond to one counts as another species, and so as another step. Whether such a layer would form, or last at a process's temperature, isn't tested here.", "the_layer_alone_in_rev-vdW-DF2": {"copies_by_their_bonds": {"F to 3 Mo": 8, "F to 2 Mo": 4}}, "known_errors": ["Against 9 binding energies of H, O and small molecules on Ru, Rh and Ir, derived from measurements, the mean absolute error was 0.33 eV (29% of the mean size) in rev-vdW-DF2, 0.49 (43%) in r²SCAN+rVV10, 0.33 (29%) in optB88-vdW and 0.29 (25%) in RPBE. In rev-vdW-DF2, all of them were too strong. RPBE's error is mostly that of NH₃ and two alkanes, which it binds too weakly or not at all. In rev-vdW-DF2, 7 differences between them of over 0.2 eV (0.61 on average) were 25% off, and 100% had the right sign. So rev-vdW-DF2 missed our pass mark (0.2 eV and 25%, with differences under 50% off and 85% right in sign). Trends between faces are barely tested. No measured case had a halogen, a precursor or a large ligand, or was on Mo or a compound.", "That check is of clean faces. Among spectators only two values were checked, water's binding among O on Ru and CO's barrier to burning among O on Rh (with 0.44 of a layer, against the measured 0.5), and the mean absolute error was 0.18 eV (20% of the mean size) in rev-vdW-DF2, 0.33 (37%) in r²SCAN+rVV10, 0.18 (21%) in optB88-vdW and 0.27 (30%) in RPBE. These are too few for a pass.", "A lower arrangement may exist. A fragment that is no step's reactant has seldom had such a start.", "Of 161 random states and tops on covered faces, a search twice as long from another seed found one lower by over 0.1 eV for 29 (18%), by 1.12 eV at most, and only a higher one for 25. It found one for 1 of the 2 that had none.", "In 14 random cases with no spin in the narrower cells, VASP's r²SCAN+rVV10 gave the saddles' heights over their two ends within 0.008 eV of this program's on average (1.0% of their mean size), and 0.04 eV at worst."], "search": "The learned potential PET-MAD relaxed 56 starts, and then 32 changes to the lowest. Some were set aside, as it bonded to a spectator (2 starts); it broke up (2 starts). Another learned potential relaxed the lowest again. DFT relaxed 5 of the proposed structures.", "reaction": "HF(g) → HF*", "its_energy_eV": {"covered": {"rev-vdW-DF2": -0.5, "r²SCAN+rVV10": -0.64, "optB88-vdW": -0.53, "RPBE": -0.09, "range": "0.55 eV, 125% of their mean size (0.14 eV without RPBE)", "signs": "agree"}, "clean": {"rev-vdW-DF2": -0.32, "r²SCAN+rVV10": -0.41, "optB88-vdW": -0.32, "RPBE": -0.05}}, "rise_from_the_clean_face_eV": {"rev-vdW-DF2": -0.18, "r²SCAN+rVV10": -0.23, "optB88-vdW": -0.2, "RPBE": -0.04, "range": "0.19 eV, 117% of their mean size (0.05 eV without RPBE)", "signs": "agree"}, "in_rev-vdW-DF2": {"bonded": "F to 1 Mo", "bonded_on_the_clean_face": "F to 1 Mo", "bonds_to_the_slab_Å": {"F1–Mo(s)": [2.28]}, "own_bonds_Å": {"F1–H2": 1.0}, "bader_charge_e": -0.01, "bader_charges_e": {"F1": -0.73, "H2": 0.72}, "work_function_eV": {"the_layer_alone": 5.59, "with_it": 5.49}, "wavenumbers_cm-1": "115 219 304 891 1029 2616", "to_the_nearest_spectators_Å": ["H2–F(l) 1.40", "F1–F(l) 2.72", "F1–F(l) 2.94"], "structure_Å": "F1 0.00 0.00 2.14; H2 0.12 0.99 2.21; Mo(s) 0.03 -0.27 -0.13; F(l) 0.25 2.32 1.78; F(l) -2.31 -1.33 1.61; F(l) -2.41 1.50 1.40"}, "notes_on_the_results": {"doubts": ["In rev-vdW-DF2 1 of 5 starts of HF* didn't stay as they were. The lowest of those bonded to a spectator, or changed or pushed off one, 0.10 eV above the given state."]}, "run_times": ["a search for a fragment's layers with the learned potential PET-MAD (90 atoms): 5,253 s on 16 vCPUs (AMD EPYC).", "anneals by molecular dynamics, and relaxations with a learned potential, and not DFT (76 atoms): 202 s on one shared H100.", "relaxations with a learned potential, and not DFT, 2 runs (76 to 78 atoms): 2 to 4 s each on one shared H100.", "rev-vdW-DF2 relaxation of a slab in our DFT code, 10 runs (76 to 78 atoms): 44 to 678 s each on 16 vCPUs (AMD EPYC, Intel Xeon).", "rev-vdW-DF2 single point on a slab in our DFT code, with a search for lower electronic states, 3 runs (76 to 78 atoms): 23 to 567 s each on 16 vCPUs (AMD EPYC, Intel Xeon).", "a search for a fragment's poses with the learned potential PET-MAD (66 atoms): 83 s on 16 vCPUs (AMD EPYC).", "a search for a fragment's poses among spectators with the learned potential PET-MAD (78 atoms): 260 s on 16 vCPUs (AMD EPYC).", "r²SCAN+rVV10 single point on a slab in our DFT code, with a search for lower electronic states, 2 runs (76 to 78 atoms): 183 to 368 s each on 16 vCPUs (Intel Xeon).", "optB88-vdW single point on a slab in our DFT code, with a search for lower electronic states, 2 runs (76 to 78 atoms): 45 to 104 s each on 16 vCPUs (AMD EPYC, Intel Xeon).", "RPBE single point on a slab in our DFT code, with a search for lower electronic states, 2 runs (76 to 78 atoms): 31 to 43 s each on 16 vCPUs (AMD EPYC).", "rev-vdW-DF2 force constants of an adsorbate by finite differences in our DFT code (78 atoms): 384 s on 16 vCPUs (Intel Xeon)."]}